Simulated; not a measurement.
{"series": "Mean threshold displacement energies of Al", "what_changes": "the crystal", "about": "These values are gathered from the members' own records, and the series may have further members that aren't given here. A pair of members is compared in the methods that have both. The methods disagree on it if two put it in opposite orders, each by more than any stated margin, and it's otherwise too close to tell if one is within that margin. Signs are counted likewise. A percentage is null where the mean size is within the margin. Agreement between methods doesn't show that they're right.", "quantities": [{"quantity": "the mean over random directions of the threshold for any lasting damage, in eV", "methods_and_checks": [{"for": ["Al, bonded to 4 As, in AlAs (zinc blende structure)", "Al, bonded to 4 N, in AlN (wurtzite structure)", "Al, bonded to 4 Sb, in AlSb (zinc blende structure)"], "about": "Molecular dynamics in r²SCAN, in VASP, from rest, in cells of about 140 to 200 atoms. The damage may be among any of the crystal's elements, and not only the struck one. In tetrahedral semiconductors this method passed its check against measurements. It sets r²SCAN's least threshold for a vacancy and an interstitial, over 10 to 16 directions, against one study's least threshold for each atom, as measured by irradiation with electrons: Si in Si, 10.4 against 12.9 eV (−19%, Loferski and Rappaport, Phys. Rev. 111, 432 (1958)); Ge in Ge, 9.52 against 14.5 eV (−34%, Loferski and Rappaport, Phys. Rev. 111, 432 (1958)); C in diamond, 31.1 against 35 eV (−11%, Phys. Rev. B 14, 3690 (1976)); C in SiC (3C), 18 against 21 eV (−14%, Limoge, C. R. Physique 9, 370 (2008)); As in GaAs, 10.4 against 10 eV (+4%, Barry et al., IEEE Trans. Nucl. Sci. 37, 1726 (1990)); P in InP, 10.4 against 8 eV (+30%, Massarani and Bourgoin, Phys. Rev. B 34, 2470 (1986)); Ga in GaN, 23.7 against 19 eV (+25%, IEEE Trans. Nucl. Sci. (2002)). The median error is 19%, against a pass mark of 25%. Of the 13 pairs whose measured values differ by a factor of 1.5 or more, 11 are in the right order, against a mark of 80%, and the error in their log ratios is 32% of those ratios' size, against a mark of 50%. Our rule for an empty site was changed after InP's first results had been seen. That is 7 of the 14 atoms that were planned, and the rest were left out for their cost and their little use in chips. Indium in InP wasn't among them, as its two measurements disagree (3 to 4 eV, and 6.7), but our 10.4 eV is at least 55% over both, and with 6.7 the pairs' order would just miss its mark. Our damage may be among any element and has to last only a picosecond or less, whereas a measurement is put down to one element, and sees only defects that last far longer."}, {"for": ["Al, bonded to 6 F, in AlF3 (α-AlF₃ structure)"], "about": "Molecular dynamics in r²SCAN, in VASP, from rest, in cells of about 140 to 200 atoms. The damage may be among any of the crystal's elements, and not only the struck one. In crystals of this sort these thresholds haven't been checked against measurements. In oxides, the same method's least thresholds for O came out 60% and 72% under two measured ones."}, {"for": ["Al, bonded to 6 O, in Al2O3 (corundum structure)"], "about": "Molecular dynamics in r²SCAN, in VASP, from rest, in cells of about 140 to 200 atoms. The damage may be among any of the crystal's elements, and not only the struck one. In oxides this method missed its check against measurements. It sets r²SCAN's least threshold for a vacancy and an interstitial, over 10 to 16 directions, against one study's least threshold for each atom, as measured by irradiation with electrons: Al in Al2O3, 16.4 against 18 eV (−9%, Radiation Effects 74, 181 (1983)); O in Al2O3, 21.6 against 76 eV (−72%, Radiation Effects 74, 181 (1983)); O in MgO, 19.7 against 49 eV (−60%, J. Chem. Phys. 90, 807 (1989)). Other measurements for O in Al2O3 run from 40 to 90 eV. The median error is 60%, against a pass mark of 25%. Of the 3 pairs whose measured values differ by a factor of 1.5 or more, 3 are in the right order, against a mark of 80%, and the error in their log ratios is 81% of those ratios' size, against a mark of 50%. That is 3 of the 6 atoms that were planned, and the rest were left out for their cost and their little use in chips. Our damage may be among any element and has to last only a picosecond or less, whereas a measurement is put down to one element, and sees only defects that last far longer. The cause of the miss isn't known. These lowest pairs were each run for 0.5 ps at about 280 K and at 890 K. That of O in Al2O3 healed in one of its two runs, but the next lowest, at 23.7 eV, lasted, as did the other two."}], "members": [{"member": "Al, bonded to 4 As, in AlAs (zinc blende structure)", "note": "It's the mean of only 6 directions, with a standard error of 19%. In 1 of its 6 directions, the kick empties a site of another element, and none of Al.", "r²SCAN": 16.1}, {"member": "Al, bonded to 4 N, in AlN (wurtzite structure)", "note": "It's the mean of only 6 directions, with a standard error of 14%.", "r²SCAN": 52.1}, {"member": "Al, bonded to 4 Sb, in AlSb (zinc blende structure)", "note": "It's the mean of only 6 directions, with a standard error of 16%.", "r²SCAN": 13.2}, {"member": "Al, bonded to 6 F, in AlF3 (α-AlF₃ structure)", "note": "It's the mean of only 6 directions, with a standard error of 7%. In 2 of its 6 directions, the kick empties a site of another element, and none of Al.", "r²SCAN": 60.7}, {"member": "Al, bonded to 6 O, in Al2O3 (corundum structure)", "note": "It's the mean of only 6 directions, with a standard error of 21%. In 2 of its 6 directions, the kick empties a site of another element, and none of Al.", "r²SCAN": 51.2}]}, {"quantity": "the mean over random directions of the threshold for a vacancy and an interstitial, in eV", "methods_and_checks": [{"for": ["Al, bonded to 4 As, in AlAs (zinc blende structure)", "Al, bonded to 4 N, in AlN (wurtzite structure)", "Al, bonded to 4 Sb, in AlSb (zinc blende structure)"], "about": "Molecular dynamics in r²SCAN, in VASP, from rest, in cells of about 140 to 200 atoms. The damage may be among any of the crystal's elements, and not only the struck one. In tetrahedral semiconductors this method passed its check against measurements. It sets r²SCAN's least threshold for a vacancy and an interstitial, over 10 to 16 directions, against one study's least threshold for each atom, as measured by irradiation with electrons: Si in Si, 10.4 against 12.9 eV (−19%, Loferski and Rappaport, Phys. Rev. 111, 432 (1958)); Ge in Ge, 9.52 against 14.5 eV (−34%, Loferski and Rappaport, Phys. Rev. 111, 432 (1958)); C in diamond, 31.1 against 35 eV (−11%, Phys. Rev. B 14, 3690 (1976)); C in SiC (3C), 18 against 21 eV (−14%, Limoge, C. R. Physique 9, 370 (2008)); As in GaAs, 10.4 against 10 eV (+4%, Barry et al., IEEE Trans. Nucl. Sci. 37, 1726 (1990)); P in InP, 10.4 against 8 eV (+30%, Massarani and Bourgoin, Phys. Rev. B 34, 2470 (1986)); Ga in GaN, 23.7 against 19 eV (+25%, IEEE Trans. Nucl. Sci. (2002)). The median error is 19%, against a pass mark of 25%. Of the 13 pairs whose measured values differ by a factor of 1.5 or more, 11 are in the right order, against a mark of 80%, and the error in their log ratios is 32% of those ratios' size, against a mark of 50%. Our rule for an empty site was changed after InP's first results had been seen. That is 7 of the 14 atoms that were planned, and the rest were left out for their cost and their little use in chips. Indium in InP wasn't among them, as its two measurements disagree (3 to 4 eV, and 6.7), but our 10.4 eV is at least 55% over both, and with 6.7 the pairs' order would just miss its mark. Our damage may be among any element and has to last only a picosecond or less, whereas a measurement is put down to one element, and sees only defects that last far longer."}, {"for": ["Al, bonded to 6 F, in AlF3 (α-AlF₃ structure)"], "about": "Molecular dynamics in r²SCAN, in VASP, from rest, in cells of about 140 to 200 atoms. The damage may be among any of the crystal's elements, and not only the struck one. In crystals of this sort these thresholds haven't been checked against measurements. In oxides, the same method's least thresholds for O came out 60% and 72% under two measured ones."}, {"for": ["Al, bonded to 6 O, in Al2O3 (corundum structure)"], "about": "Molecular dynamics in r²SCAN, in VASP, from rest, in cells of about 140 to 200 atoms. The damage may be among any of the crystal's elements, and not only the struck one. In oxides this method missed its check against measurements. It sets r²SCAN's least threshold for a vacancy and an interstitial, over 10 to 16 directions, against one study's least threshold for each atom, as measured by irradiation with electrons: Al in Al2O3, 16.4 against 18 eV (−9%, Radiation Effects 74, 181 (1983)); O in Al2O3, 21.6 against 76 eV (−72%, Radiation Effects 74, 181 (1983)); O in MgO, 19.7 against 49 eV (−60%, J. Chem. Phys. 90, 807 (1989)). Other measurements for O in Al2O3 run from 40 to 90 eV. The median error is 60%, against a pass mark of 25%. Of the 3 pairs whose measured values differ by a factor of 1.5 or more, 3 are in the right order, against a mark of 80%, and the error in their log ratios is 81% of those ratios' size, against a mark of 50%. That is 3 of the 6 atoms that were planned, and the rest were left out for their cost and their little use in chips. Our damage may be among any element and has to last only a picosecond or less, whereas a measurement is put down to one element, and sees only defects that last far longer. The cause of the miss isn't known. These lowest pairs were each run for 0.5 ps at about 280 K and at 890 K. That of O in Al2O3 healed in one of its two runs, but the next lowest, at 23.7 eV, lasted, as did the other two."}], "members": [{"member": "Al, bonded to 4 As, in AlAs (zinc blende structure)", "note": "It's the mean of only 6 directions, with a standard error of 19%. In 1 of its 6 directions, the kick empties a site of another element, and none of Al.", "r²SCAN": 16.1}, {"member": "Al, bonded to 4 N, in AlN (wurtzite structure)", "note": "It's the mean of only 6 directions, with a standard error of 14%.", "r²SCAN": 52.1}, {"member": "Al, bonded to 4 Sb, in AlSb (zinc blende structure)", "note": "It's the mean of only 6 directions, with a standard error of 16%.", "r²SCAN": 13.4}, {"member": "Al, bonded to 6 F, in AlF3 (α-AlF₃ structure)", "note": "It's the mean of only 6 directions, with a standard error of 7%. In 2 of its 6 directions, the kick empties a site of another element, and none of Al.", "r²SCAN": 60.7}, {"member": "Al, bonded to 6 O, in Al2O3 (corundum structure)", "note": "It's the mean of only 6 directions, with a standard error of 21%. In 2 of its 6 directions, the kick empties a site of another element, and none of Al.", "r²SCAN": 51.2}]}]}